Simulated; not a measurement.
{"fragment": "Cp", "formula": "C5H5", "abbreviations": {"Cp": "cyclopentadienyl, C5H5"}, "face": "Mo(110)", "about": "Part of a network of reactions for the thermal atomic layer deposition of Mo on itself. The slab was cut from the crystal at rev-vdW-DF2's lattice (a = 3.149 Å), and is 6.7 Å thick, with its lowest 50% of atoms held. In rev-vdW-DF2's tests of this slab with Cl, CO and an adatom, a finer k-mesh than the energies' moved an energy of adsorption by up to 0.03 eV (1.5%), a wider cell (where the site was the same) by 0.02 eV (0.8%), and more held layers by 0.02 eV (0.9%), where the percentages are of those energies' mean size. ", "method": "Plane-wave PAW DFT. rev-vdW-DF2 made the structures and vibrations, from starts that learned potentials proposed, and r²SCAN+rVV10, optB88-vdW and RPBE are single points on those structures. optB88-vdW is close kin to rev-vdW-DF2, so their agreement shows little, and RPBE has no dispersion, so it binds large fragments too weakly. A star marks what is adsorbed. Each fragment is alone in its cell on a clean face, where a film that grows is crowded and rough. Energies are electronic, with no zero-point energy unless they say so. The slab is Mo64, with its lowest 32 atoms held, in a cell of 1.12 nm² by 22.5 Å, with a dipole correction. Its k-mesh is 2×2 shifted for structures and 3×3 for energies, which are extrapolated from a Gaussian smearing of 0.2 eV. Each energy had a search for lower electronic states. rev-vdW-DF2's also tested for a magnet, and the other methods have spin only where it found one. Free molecules and solids were relaxed in rev-vdW-DF2 too, in cells and meshes of their own, and each method has one cutoff for them and the slab. Atoms count as bonded within 1.22 times the sum of their covalent radii plus 0.1 Å, and hollows of different stacking aren't told apart. Wavenumbers are with the slab held still, so by the reduced mass the stretch of a bond to one of its atoms is too low, by up to about half where that atom is much the lighter.", "search": "The learned potential PET-MAD relaxed 112 starts, which were made by docking it at random sites. It then tried 96 changes to the lowest. Another learned potential relaxed 144 more starts. DFT relaxed 5 of the proposed structures.", "known_errors": ["Against 9 binding energies of H, O and small molecules on Ru, Rh and Ir, derived from measurements, the mean absolute error was 0.33 eV (29% of the mean size) in rev-vdW-DF2, 0.49 (43%) in r²SCAN+rVV10, 0.33 (29%) in optB88-vdW and 0.29 (25%) in RPBE. In rev-vdW-DF2, all of them were too strong. RPBE's error is mostly that of NH₃ and two alkanes, which it binds too weakly or not at all. In rev-vdW-DF2, 7 differences between them of over 0.2 eV (0.61 on average) were 25% off, and 100% had the right sign. So rev-vdW-DF2 missed our pass mark (0.2 eV and 25%, with differences under 50% off and 85% right in sign). Trends between faces are barely tested. No measured case had a halogen, a precursor or a large ligand, or was on Mo or a compound.", "A random 75 early fragments were searched again, about three times as hard and from another seed. In rev-vdW-DF2 that found a state over 0.1 eV lower (3% of a mean formation energy) in 6 of them, by at most 0.8 eV. The larger ones among them had had about 50 to 65 starts on PET-MAD, where later ones have 112."], "first_starts_that_became_something_else_on_PET-MAD": {"cyclo[CCCHCHCH]* + 2 H*": 1}, "formation_energy_eV": {"reaction": "5 CH4(g) → (Cp)* + 7.5 H2(g)", "rev-vdW-DF2": 3.5, "r²SCAN+rVV10": 4.03, "optB88-vdW": 3.63, "RPBE": 5.33, "range": "1.83 eV, 44% of their mean size (0.53 eV without RPBE)", "signs": "agree"}, "in_rev-vdW-DF2": {"bonded": "C to 2 Mo (×4); C to 1 Mo", "bonds_to_the_slab_Å": {"C1–Mo(s)": [2.34, 2.52], "C3–Mo(s)": [2.41, 2.53], "C5–Mo(s)": [2.24], "C7–Mo(s)": [2.4, 2.54], "C9–Mo(s)": [2.34, 2.51]}, "own_bonds_Å": {"C1–C3": 1.48, "C3–C5": 1.44, "C5–C7": 1.44, "C1–C9": 1.5, "C7–C9": 1.48}, "bader_charge_e": -0.94, "bader_charges_e": {"C1": -0.27, "C3": -0.24, "C5": -0.18, "C7": -0.24, "C9": -0.27}, "work_function_eV": {"clean": 4.84, "with_it": 4.19}, "d_band_centre_of_the_bonded_atoms_when_clean_eV": -0.21, "largest_move_of_a_slab_atom_Å": 0.11, "wavenumbers_cm-1": "130 135 146 254 269 332 534 549 663 704 729 743 776 853 862 892 911 967 1004 1027 1185 1212 1251 1314 1316 3034 3036 3043 3051 3119", "poses_and_their_eV_above_it_on_the_structures_mesh": [["C to 2 Mo (×4); C to 1 Mo", 0.0], ["C to 2 Mo (×4); C to 1 Mo", 0.14], ["C to 1 Mo (×3); C to 2 Mo; C to 3 Mo", 0.16], ["C to 1 Mo (×3); C to 2 Mo (×2)", 0.21]], "structure_Å": "C1 0.00 0.00 2.04; H2 -0.86 -0.32 2.64; C3 0.48 1.40 2.15; H4 -0.13 2.21 2.56; C5 1.91 1.40 2.34; H6 2.48 2.20 2.82; C7 2.39 0.05 2.15; H8 3.35 -0.27 2.56; C9 1.23 -0.87 2.04; H10 1.21 -1.79 2.64; Mo(s) 0.12 -1.13 0.00; Mo(s) -0.79 1.40 0.11; Mo(s) 1.96 1.48 0.10; Mo(s) 2.81 -1.15 0.11"}, "run_times": ["a search for a fragment's poses with the learned potential PET-MAD (74 atoms): 273 s on 16 vCPUs (AMD EPYC).", "relaxations with a learned potential, and not DFT (74 atoms): 16 s on one shared H100.", "rev-vdW-DF2 relaxation of a slab, 6 runs (64 to 74 atoms): 29 to 173 s each on 16 vCPUs (AMD EPYC).", "rev-vdW-DF2 single point on a slab, with a search for lower electronic states, 3 runs (64 to 74 atoms): 19 to 242 s each on 16 vCPUs (AMD EPYC).", "r²SCAN+rVV10 single point on a slab, with a search for lower electronic states, 2 runs (64 to 74 atoms): 117 to 123 s each on 16 vCPUs (AMD EPYC).", "optB88-vdW single point on a slab, with a search for lower electronic states, 2 runs (64 to 74 atoms): 37 to 50 s each on 16 vCPUs (AMD EPYC).", "RPBE single point on a slab, with a search for lower electronic states, 2 runs (64 to 74 atoms): 32 to 43 s each on 16 vCPUs (AMD EPYC).", "rev-vdW-DF2 force constants of an adsorbate by finite differences in the DFT code, 2 runs (74 atoms): 370 to 400 s each on 16 vCPUs (AMD EPYC)."]}